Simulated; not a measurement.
{"formula": "Na2Bi(AsO4)(CO3)", "space_group": "P2_1/m", "property": "effective masses", "method": {"name": "r²SCAN without spin–orbit coupling or phonons, as the bare bands' conductivity masses, averaged over each edge's carriers at 300 K", "program": "The DFT code and BoltzTraP2 26.3.1", "known_error": "Without spin–orbit coupling, masses in compounds of Tl, Pb, Bi, Po or At can be far off, and in our tests on two lead chalcogenides were about four times the measured ones or more."}, "notes": ["A carrier's mass is the harmonic mean over directions.", "The distance to the next band is the least at one k-point, among the states within 0.1 eV of the edge.", "Spin–orbit coupling on its heavy atoms can change the masses markedly.", "Values are capped at 50 mₑ. A heavier mass is only rough, and the interpolation's noise can make it far too light.", "Coordinates of k are in the reciprocal axes of the conventional cell.", "The remaining notes are on the crystal's structure and ground state.", "With spin–orbit coupling a gap in r²SCAN is usually too narrow, so it needn't be nearer the real one than the gap without."], "caution": "Some of these results are doubtful; see the notes after them.", "structure": {"cell": {"a": 5.38, "b": 7.096, "c": 9.473, "beta": 90.98}, "sites": [["Na", "4f", 0.2529, 0.0093, 0.2051], ["Bi", "2e", 0.1971, 0.25, 0.6202], ["C", "2e", 0.2478, 0.25, 0.9088], ["As", "2e", 0.7282, 0.25, 0.3934], ["O", "2e", 0.0342, 0.25, 0.8383], ["O", "2e", 0.2591, 0.25, 0.0398], ["O", "2e", 0.4236, 0.25, 0.3578], ["O", "2e", 0.4443, 0.25, 0.829], ["O", "2e", 0.7733, 0.25, 0.574], ["O", "4f", 0.1237, 0.5601, 0.6723]], "relaxed_in": "r²SCAN", "starting_structure": "a calculated one from the Materials Project"}, "values": {"electron_mass_mₑ": 1.0, "electron_masses_by_direction_mₑ": {"along a": 0.43, "along b": 1.6, "along c": "over 50"}, "electron_density_of_states_mass_mₑ": 2.3, "effective_density_of_conduction_states_at_300_K_per_cm3": 8.7e+19, "conduction_bottom_at": "zone-boundary point k = (0.5, 0, −0.5)", "distance_to_the_next_conduction_band_eV": 0.0, "hole_mass_mₑ": 1.7, "hole_masses_by_direction_mₑ": {"along b": 0.63, "at 4° from a": 5.8, "at 4° from the normal to the ab plane": 26}, "hole_density_of_states_mass_mₑ": 5.8, "effective_density_of_valence_states_at_300_K_per_cm3": 3.5e+20, "valence_top_at": "zone-boundary point k = (0.5, 0.5, 0)", "distance_to_the_next_valence_band_eV": 0.0}, "ground_state": {"method": "r²SCAN", "program": "dft", "energy_above_hull_meV_per_atom": 15, "magnetic_order": "none"}, "notes_on_the_results": {"notes": ["Electrons, whose edge lies at the zone-boundary point k = (0.5, 0, −0.5): 0.43 mₑ along a, 1.62 along b and 85 along c, with a harmonic mean of 1.01. Their density-of-states mass, with all bands and valleys, is 2.30 mₑ. At the edge's own wavevector, the next band lies 0.33 eV higher. Among the states within 0.1 eV of the edge, that vertical distance falls to zero.", "Two bands meet at the valence top, to within 5 meV.", "HSE06 puts the valence top near k = (0.49, 0.46, −0.5), so the holes' masses may differ from these.", "The remaining notes are on the crystal's structure and ground state.", "Without spin–orbit coupling, a wide gap in r²SCAN of an oxide of Bi is typically within about 10% of the measured edge of absorption."]}, "run_times": {"this_property": ["r²SCAN single point with band energies, 6 runs (24 atoms, 36 k-points): from 12 s (bands at 48 k-points) to 53 s (bands at 320 k-points) on 16 vCPUs (Intel Xeon), summing to 2.9 min.", "r²SCAN single point with band energies (24 atoms, 36 k-points, bands at 2 k-points): 25 s on 4 vCPUs (Intel Xeon).", "BoltzTraP2, band interpolation and Boltzmann transport (24 atoms, 6 bands, 807 irreducible k-points): 21 s on 4 vCPUs (AMD EPYC).", "Together these used 50 vCPU-minutes."]}}